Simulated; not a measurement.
{"formula": "Sr2LaAl2O7", "space_group": "I4/mmm", "property": "magnetocrystalline anisotropy and orbital moments", "method": {"name": "r²SCAN with spin–orbit coupling, by second variation with a local stand-in for r²SCAN's exchange–correlation kernel in the spins' response", "program": "dft", "known_error": "On 20 ferromagnetic metals in our tests, given their measured structures and orders, it had the measured easy direction for 15 and the anisotropy constant within a factor of two for 10, but another order can reverse its sign."}, "notes": ["These values belong to the calculated collinear order, which may well not be the real one, and another order would have others.", "The finest k-mesh has 2,304 points, with 88 empty bands and a smearing of 0.1 eV.", "An element's sites are numbered as they come in the structure.", "The remaining notes are on the crystal's structure and ground state.", "r²SCAN can give a metal moments that are too large, or that the real one lacks, and can choose the wrong order."], "caution": "The crystal's structure or ground state is in some doubt; see the notes after the results.", "values": {"anisotropy_constant_MJ_per_m3": null}, "structure": {"cell": {"a": 3.793, "c": 20.041}, "sites": [["Sr", "4e", 0, 0, 0.184], ["La", "2a", 0, 0, 0], ["Al", "4e", 0, 0, 0.4031], ["O", "2b", 0, 0, 0.5], ["O", "4e", 0, 0, 0.3088], ["O", "8g", 0, 0.5, 0.0914]], "relaxed_in": "r²SCAN", "starting_structure": "a calculated one, made by putting other elements into a structure from the Materials Project or the Crystallography Open Database and relaxing it with the learned potential PET-OMat"}, "ground_state": {"method": "r²SCAN", "program": "dft", "energy_above_hull_meV_per_atom": 36, "magnetic_order": "ferromagnetic", "kind_of_order_is_decided_in_this_method": false}, "notes_on_the_results": {"notes": ["None of the figures below is given as a value, since it is an oxide or a halide that comes out as a metal, which is often false and then spoils the anisotropy.", "Spin–orbit coupling is added to the collinear state by second variation. In r²SCAN the spin moments within atomic spheres are O1 0.18, O2 0.13, O3 0.13 μB. The net spin moment gives μ₀M = 0.08 T.", "The spins come out lying in the plane at right angles to c. Along c they cost 0.0100 meV per magnetic atom more, so K = −0.077 MJ/m³, to within about 0.051 from the k-points and their smearing.", "Orbital moments within atomic spheres, in second variation, with the spins along c and then along a, and positive where parallel to the atom's spin: O1 0.009 and 0.006; O2 0.003 and 0.002; O3 0.003 and 0.005 μB.", "The remaining notes are on the crystal's structure and ground state.", "The magnetic order is undecided, since the lowest states are too close to rank with confidence.", "The ground state's Fermi level lies about 0.3 eV below a gap of about 4.6 eV, with 1 hole between them for every 12 atoms. The crystal's carriers and moments are those of holes in its anions' p bands. A functional without exact exchange spreads such holes too far, and so can a hybrid on the same symmetric structure. A real crystal would probably trap them, on single anions or in bonds between two, and not be a magnetic metal."]}, "run_times": {"this_property": ["r²SCAN single point with force-theorem magnetic anisotropy, 2 runs (12 atoms, 288 k-points, spin-polarised): 24 s and 61 s (2,304-point k-mesh for the non-self-consistent bands) on 16 vCPUs.", "pymatgen, Ewald sums of magnetic dipoles: 1 s on 4 vCPUs (AMD EPYC).", "Together these used 23 vCPU-minutes."]}}